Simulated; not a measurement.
{"series": "Sb adatoms on metals' bcc (211) faces", "what_changes": "the substrate's metal", "about": "These values are gathered from the members' own records, and the series may have further members that aren't given here. A pair of members is compared in the methods that have both. The methods disagree on it if two put it in opposite orders, each by more than any stated margin, and it's otherwise too close to tell if one is within that margin. Signs are counted likewise. A percentage is null where the mean size is within the margin. Agreement between methods doesn't show that they're right.", "quantities": [{"quantity": "barrier for hopping, in the easiest direction, in eV", "methods_and_checks": ["Plane-wave PAW in the DFT code. Sites and paths were searched on a learned potential that was corrected to each member's first method, and were converged in every semilocal one, while any hybrid's values are single points. A barrier for hopping is the highest saddle on the lowest route that was found from the adatom's lowest site to a copy of it, less that site's energy. On flat faces, mostly of metals, r²SCAN+rVV10's barriers have a median error of 26% against 87 measurements, which misses our mark of 20%."], "members": [{"member": "Mo(211)", "note": "Its own record lists a doubt.", "r²SCAN+rVV10": 0.528, "PBEsol": 0.493, "RPBE": 0.442}, {"member": "W(211)", "note": "Its own record lists a doubt.", "PBEsol": 0.408, "r²SCAN+rVV10": 0.447, "RPBE": 0.36}], "agreement": {"margin": 0.02, "all methods": {"on_each_member's_sign": {"agree": 2, "disagree": 0}, "on_each_pair's_order": {"agree": 1, "disagree": 0}}, "PBEsol against r²SCAN+rVV10": {"on_each_member's_sign": {"agree": 2, "disagree": 0}, "on_each_pair's_order": {"agree": 1, "disagree": 0}, "mean_difference": -0.037, "mean_absolute_difference_as_percent_of_the_mean_size": 7.6, "mean_absolute_difference_in_changes_between_members_as_percent_of_their_mean_size": 4.9}, "RPBE against r²SCAN+rVV10": {"on_each_member's_sign": {"agree": 2, "disagree": 0}, "on_each_pair's_order": {"agree": 1, "disagree": 0}, "mean_difference": -0.0865, "mean_absolute_difference_as_percent_of_the_mean_size": 17.7, "mean_absolute_difference_in_changes_between_members_as_percent_of_their_mean_size": 1.2}}}, {"quantity": "barrier for hopping, in any other direction, in eV", "methods_and_checks": ["Plane-wave PAW in the DFT code. Sites and paths were searched on a learned potential that was corrected to each member's first method, and were converged in every semilocal one, while any hybrid's values are single points. A barrier for hopping is the highest saddle on the lowest route that was found from the adatom's lowest site to a copy of it, less that site's energy. On flat faces, mostly of metals, r²SCAN+rVV10's barriers have a median error of 26% against 87 measurements, which misses our mark of 20%."], "members": [{"member": "Mo(211)", "note": "Its own record lists a doubt.", "r²SCAN+rVV10": 1.571, "PBEsol": 1.607, "RPBE": 1.324}, {"member": "W(211)", "note": "Its own record lists a doubt.", "PBEsol": 1.443, "r²SCAN+rVV10": 1.416, "RPBE": 1.18}], "agreement": {"margin": 0.02, "all methods": {"on_each_member's_sign": {"agree": 2, "disagree": 0}, "on_each_pair's_order": {"agree": 1, "disagree": 0}}, "PBEsol against r²SCAN+rVV10": {"on_each_member's_sign": {"agree": 2, "disagree": 0}, "on_each_pair's_order": {"agree": 1, "disagree": 0}, "mean_difference": 0.0315, "mean_absolute_difference_as_percent_of_the_mean_size": 2.1, "mean_absolute_difference_in_changes_between_members_as_percent_of_their_mean_size": 5.8}, "RPBE against r²SCAN+rVV10": {"on_each_member's_sign": {"agree": 2, "disagree": 0}, "on_each_pair's_order": {"agree": 1, "disagree": 0}, "mean_difference": -0.241, "mean_absolute_difference_as_percent_of_the_mean_size": 16.2, "mean_absolute_difference_in_changes_between_members_as_percent_of_their_mean_size": 7.1}}}, {"quantity": "adsorption energy, in eV", "methods_and_checks": ["Plane-wave PAW in the DFT code. Sites and paths were searched on a learned potential that was corrected to each member's first method, and were converged in every semilocal one, while any hybrid's values are single points. An adsorption energy is from the clean slab and the free atom, and is negative where the atom binds. Against 26 measured adsorption energies of metal atoms, nearly all on metals, r²SCAN+rVV10's median error is 26% (0.53 eV; always guessing the measured median gives 15%), and it binds too strongly in 21. That misses our mark of 10%."], "members": [{"member": "Mo(211)", "note": "Its own record lists a doubt.", "r²SCAN+rVV10": -5.331, "PBEsol": -5.504, "RPBE": -4.473}, {"member": "W(211)", "note": "Its own record lists a doubt.", "PBEsol": -5.518, "r²SCAN+rVV10": -5.368, "RPBE": -4.506}], "agreement": {"margin": 0.02, "all methods": {"on_each_member's_sign": {"agree": 2, "disagree": 0}, "on_each_pair's_order": {"agree": 0, "disagree": 0, "too_close_to_tell": 1}}, "PBEsol against r²SCAN+rVV10": {"on_each_member's_sign": {"agree": 2, "disagree": 0}, "on_each_pair's_order": {"agree": 0, "disagree": 0, "too_close_to_tell": 1}, "mean_difference": -0.161, "mean_absolute_difference_as_percent_of_the_mean_size": 3.0, "mean_absolute_difference_in_changes_between_members_as_percent_of_their_mean_size": 62.2}, "RPBE against r²SCAN+rVV10": {"on_each_member's_sign": {"agree": 2, "disagree": 0}, "on_each_pair's_order": {"agree": 1, "disagree": 0}, "mean_difference": 0.86, "mean_absolute_difference_as_percent_of_the_mean_size": 16.1, "mean_absolute_difference_in_changes_between_members_as_percent_of_their_mean_size": 10.8}}}]}